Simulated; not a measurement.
{"formula": "LaTe", "space_group": "Fm-3m", "property": "orbital make-up of the electronic states", "method": {"name": "r²SCAN+rVV10, with Löwdin's projections of the states", "program": "our DFT code", "known_error": "In our tests on 61 crystals, our DFT code and VASP agreed within 0.05 eV on a centre and 1 point on a share nine times in ten, but another choice of orbitals often changes a share by 10 to 60% of itself, and typically moves a centre by 0.1 eV, or by 0.3 for an early metal's d and 0.7 for a metal's p."}, "notes": ["Our DFT code projects the states on free atoms' orbitals, made orthogonal by Löwdin's method, and our own script averages over energy, so counts and shares are approximate.", "A shell's centre is the mean energy of the middle 80% of its filled states, over all its element's atoms, and its marks are the means around their 10% and 90% points. Its count includes its share of the bonds, so a formally empty shell has one too.", "Energies are from the Fermi level, and states are counted down to −12 eV, or −17 for La 5d, Te 5s and Te 5p. A shell may have gaps between its marks, so its centre is a mean and needn't be a level. Weight in a distant band can pull a mark far out, and the centre too.", "Densities of states are of both spins, and are converged to about 5%, except beside narrow peaks and in dips. Those at the Fermi level are averaged over about 0.1 eV, so beside a steep edge they take in its tail.", "The rest of the states lies in shells that aren't named, such as most elements' outer s, or in no orbital, as between the atoms. Most metals' empty p shells aren't projected on, so their neighbours' counts and shares take in part of that weight.", "The d shell of La is wide enough to take in part of the neighbours' states, so its weight in the filled states and at the Fermi level can be too high.", "The f shell of La is empty in the free atom, so its count is mixed in from other states, and its weight in the filled states and at the Fermi level depends much on the projection.", "These states are calculated without spin–orbit coupling, which would split Te 5p."], "structure": {"cell": {"a": 6.462}, "sites": [["La", "4a", 0, 0, 0], ["Te", "4b", 0.5, 0.5, 0.5]], "relaxed_in": "r²SCAN+rVV10", "starting_structure": "a measured one from the Crystallography Open Database"}, "values": {"filled_shells": {"La 5d": {"electrons_per_atom": 2.2, "centre_eV": null, "lower_mark_eV": null, "upper_mark_eV": -0.2}, "La 4f": {"electrons_per_atom": 0.2, "centre_eV": -1.9, "lower_mark_eV": -4.2, "upper_mark_eV": -0.1}, "Te 5s": {"electrons_per_atom": 1.6, "centre_eV": -12.26, "lower_mark_eV": -12.5, "upper_mark_eV": -12.0}, "Te 5p": {"electrons_per_atom": 4.4, "centre_eV": -4.02, "lower_mark_eV": -4.9, "upper_mark_eV": -3.3}}, "states_at_the_fermi_level_per_eV_per_atom": 0.69, "mean_states_per_eV_per_atom_in_ranges_from_the_fermi_level": {"−1.5 to 0 eV": 0.33, "−0.3 to 0 eV": 0.6, "0 to 0.3 eV": 0.74, "0 to 1.5 eV": 2.99}, "shares_at_the_fermi_level_percent": {"La 5d": 70, "La 4f": 18, "Te 5p": 5, "the rest": 7}, "states_at_the_fermi_level_per_eV_per_atom_of_its_element": {"La 5d": 0.97, "La 4f": 0.25, "Te 5s": 0.005, "Te 5p": 0.074}}, "ground_state": {"method": "r²SCAN+rVV10", "program": "our DFT code", "energy_above_hull_meV_per_atom": 0, "magnetic_order": "none"}, "notes_on_the_results": {"notes": ["Part of La 5d lies far down, among the s bands, which pull its lower mark down to −8.4 eV, and can pull its centre too, which comes out at −3.03 eV, so neither is given as a value.", "Within 1.5 eV of the Fermi level the density of states, per eV and atom and averaged over about 0.1 eV, is highest (11.74) at the upper end of that range. Within 1.5 eV of the Fermi level it is lowest (0.069) at the lower end of that range."]}, "run_times": {"this_property": ["Our DFT code, r²SCAN+rVV10 single point with density of states (2 atoms, 10×10×10 k-mesh, 18×18×18 k-mesh for the density of states): 16 s on 4 vCPUs (Intel Xeon)."]}}